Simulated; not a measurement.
{"formula": "ZnSb", "space_group": "Pbca", "property": "point defect", "of": {"defect": "Ge on Sb's site"}, "method": {"name": "HSE06 supercell at one k-point, with the atoms held where r²SCAN left them after a search in PBEsol, and corrected for its size", "program": "VASP 6.6.1, with our DFT code for the band gap and the permittivities, and pydefect 0.10.1 for the correction", "known_error": "Only two deep acceptors' levels were checked, which were 0.06 and 0.13 eV deeper than measured."}, "notes": ["Charges from +1 to −1 were calculated, in a supercell of 48 atoms whose images lie 9.9 Å apart. There, at one mean-value k-point, away from Γ, VASP relaxed eight defect structures with PBEsol, and then, with r²SCAN, the best at each charge that the defect held. A relaxation stops, often at its first step in the second functional, once it is predicted to gain under 4 meV more in the first or 8 meV in the second, and that gain is counted. One that runs out of steps may have up to 50 meV left. The size correction (after Kumagai and Oba) uses a static permittivity of 24 to 30 by axis.", "Only the nearest neighbours are listed, so longer bonds may be left out.", "A shallow level's depth isn't the hybrid's own, since the model takes its mass and permittivity from the study in r²SCAN."], "caution": "Some of these results are doubtful; see the notes after them.", "structure": {"cell": {"a": 6.218, "b": 7.732, "c": 8.136}, "sites": [["Zn", "8c", 0.0366, 0.1041, 0.1267], ["Sb", "8c", 0.1416, 0.5832, 0.8913]], "relaxed_in": "r²SCAN", "starting_structure": "a measured one from the Crystallography Open Database"}, "values": {"host_band_gap_eV": 0.62, "stable_charges": [0, -1], "transition_levels": [{"charges": "0/-1", "above_valence_band_eV": 0.0, "below_conduction_band_eV": 0.62, "kind": "shallow acceptor"}]}, "ground_state": {"method": "r²SCAN", "program": "our DFT code", "energy_above_hull_meV_per_atom": 1, "magnetic_order": "none"}, "notes_on_the_results": {"notes": ["VASP then ran HSE06 on two of the defect's structures and on the perfect cell, with the atoms held. Those are the states that were stable in r²SCAN or might become so, and the hybrid hasn't tested any other charge. The valence-band top is the perfect cell's highest level, moved by r²SCAN's step from its k-point to the true top, and the gap of 0.6 eV is HSE06's by our DFT code. These values leave out spin–orbit coupling, which narrows the ground state's gap by 0.02 eV.", "As the Fermi level rises through the gap, the defect's charge goes from 0 to −1. (0/−1) is shallow: no deeper state of its hole was found, and a hydrogen-like model with a calculated band mass of 0.21 free-electron masses binds it by under 0.01 eV. No positive state was found to be stable in the gap.", "Counting from the valence-band top, the study from r²SCAN's energies, in the same gap, has (0/−1) shallow, under 0.01 eV from the valence-band top by a hydrogen-like model.", "At a charge of −1, it has 4 Zn at 2.48 to 2.64 Å and 1 Sb at 2.67 Å, where Sb had 4 Zn at 2.66 to 2.85 Å and 1 Sb at 2.81 Å.", "In HSE06 some of the charge is in a band at a charge of 0, so that state is left out.", "These further numbers aren't settled. A state at a charge of 0 isn't counted, since some of the charge is in a band. If it is counted, then by HSE06's own states, at 0 and −1, (0/−1) lies 0.02 eV above the valence-band top. The energy of so spread a hole depends on the cell. At its one k-point, the perfect crystal's highest filled level lies 0.23 eV below the valence-band top, and the hole gains up to 0.11 eV by exchange with itself.", "Another form of this crystal is 2 meV per atom lower, so this one may be unstable to a distortion that this supercell can't hold.", "The remaining notes are on the crystal's structure and ground state.", "In r²SCAN, a gap as narrow as this crystal's is often half the real one, or less."]}, "run_times": {"this_property": ["Our DFT code, r²SCAN single point (16 atoms, 24 k-points): 13 s on 4 vCPUs (AMD EPYC).", "Our DFT code, HSE06 single point with band energies (16 atoms, 54 k-points, bands at 8 k-points): 8.9 min on 16 vCPUs (AMD EPYC).", "Our DFT code, r²SCAN single point with band energies (16 atoms, 54 k-points, bands at 4 k-points): 18 s on 4 vCPUs (AMD EPYC).", "Our DFT code, r²SCAN DFPT Γ-point phonons, permittivity and Born charges with their ground state (16 atoms, 96 k-points, 8×8×8 k-mesh for the density and further k-points of its own for the field's response): 6.2 min on 16 vCPUs (AMD EPYC).", "pydefect, finite-size charge corrections, 8 runs: 2 s each on 4 vCPUs, summing to 16 s.", "Its runs, timed or not, include those on the perfect crystal, and the semilocal search for the defect's structures."]}}